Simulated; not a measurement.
{"formula": "RhPd4In5", "space_group": "P4/mmm", "property": "plasma frequency and Fermi velocity", "method": {"name": "r²SCAN", "program": "The DFT code and BoltzTraP2 26.3.1", "known_error": "In our tests on 28 metals, its plasma frequencies missed the measured ones by 13% in the median and were mostly too high, most of all in the magnets Fe and FeSn, at 1.7 and 2.6 times the measured."}, "notes": ["BoltzTraP2 interpolated the bands from 1965 irreducible k-points. The sums over the Fermi surface are at 300 K, without spin–orbit coupling. The plasma frequency is Drude's, unscreened. All electrons are taken to have one mean free path λ, which isn't calculated. Correlations that make electrons heavier are left out.", "These are the figures of the magnetic order that is given, and can change much with that order."], "caution": "The crystal's structure or ground state is in some doubt; see the notes after the results.", "structure": {"cell": {"a": 3.225, "c": 16.567}, "sites": [["Rh", "1a", 0, 0, 0], ["Pd", "2g", 0, 0, 0.1972], ["Pd", "2g", 0, 0, 0.3997], ["In", "1d", 0.5, 0.5, 0.5], ["In", "2h", 0.5, 0.5, 0.0972], ["In", "2h", 0.5, 0.5, 0.2986]], "relaxed_in": "r²SCAN", "starting_structure": "a calculated one from the Alexandria database"}, "values": {"plasma_frequency_eV": 6.49, "rms_fermi_velocity_1e5_m_per_s": 8.96, "resistivity_times_mean_free_path_1e-16_ohm_m2": 11.0, "lowest_plasma_frequency_eV": 6.13, "highest_plasma_frequency_eV": 6.66, "resistivity_times_mean_free_path_along_best_axis_1e-16_ohm_m2": 10.2, "resistivity_times_mean_free_path_along_worst_axis_1e-16_ohm_m2": 13.0, "spin_polarisation_of_current_percent": 6}, "ground_state": {"method": "r²SCAN", "program": "dft", "energy_above_hull_meV_per_atom": 13, "magnetic_order": "ferromagnetic", "kind_of_order_is_decided_in_this_method": false}, "notes_on_the_results": {"notes": ["The plasma frequency is 6.66 eV in the ab plane and 6.13 along c, with a root mean square of 6.49.", "The resistivity times λ is 10.2 × 10⁻¹⁶ Ω m² in the ab plane and 13.0 along c, with a harmonic mean of 11.0.", "The mean plasma frequency is 4.71 eV for the majority spin and 4.45 eV for the minority spin, which add in squares. In these sums the two spins have 0.19 and 0.16 states per eV and atom, with root-mean-square velocities of 8.86 and 9.07 × 10⁵ m/s. With one relaxation time, the current's spin polarisation is 6%, in favour of the majority spin.", "The remaining notes are on the crystal's structure and ground state.", "The magnetic order is undecided, since the lowest states are too close to rank with confidence. DFT often gives a metal weak moments that the real one lacks, so this one's may not be real."]}, "run_times": {"this_property": ["r²SCAN single point with band energies, 13 runs (10 atoms, 484 k-points, spin-polarised): from 16 s (bands at 56 k-points) to 43 s (bands at 320 k-points) on 16 vCPUs (AMD EPYC), summing to 6.5 min.", "BoltzTraP2, band interpolation and Boltzmann transport, 5 runs (10 atoms, 17 bands): from 20 s (56 irreducible k-points) to 43 s (1,965 irreducible k-points) on 4 vCPUs (AMD EPYC), summing to 2.3 min.", "Together these used 1.9 vCPU-hours."]}}